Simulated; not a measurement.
{"material": "amorphous SiO₂/largely crystalline HfO₂ with an oxide layer of 75% Sn and 25% Mg", "family": "dipole layers between amorphous silica and largely crystalline hafnia", "design": {"dopant": "Sn", "codopant": "Mg", "share": 25}, "added_cations_1e14_per_cm2": {"Mg": 1.81, "Sn": 5.44}, "method": "Learned potentials made this structure. NEP89 quenched the two films, and PET-MAD relaxed them, and then, with every mass set to 25 u, melted the middle of the stack at 5000 K, held it at 3200 K for 4.5 ps, cooled it to 1400 K in 9 ps and then to 100 K, and relaxed it. r²SCAN at 500 eV (PAW, Γ point, dipole correction) then relaxed it for up to 12 steps, towards 0.12 eV/Å. Atoms tagged 0 stayed where the potentials put them, and those tagged 2 moved as one body. The undoped stacks' and crystalline oxides' values were calculated beforehand in the DFT code, with the same PAW files. A threshold shift is the vacuum step of a blank, which is the same stack with a layer of HfO₂, less this stack's.", "check_against_measurements": "This method missed its check: for six elements, differences between mean shifts were 0.32 V off, where 0.25 was allowed and predicting no change gives 0.44. That supports a large change's direction, and not its size. The other quantities are unchecked. No measured shift was compared for Sn.", "limits": "There is no silicon channel, gate metal or fixed charge, and the layer was put at the interface by hand. The potentials have no explicit long-range electrostatics. PET-MAD's energies favour large dipoles more than r²SCAN's do, so it probably exaggerates differences between layers. The slab's free faces can set its gap. The melt's height is fixed by an assumed volume for each oxide, which the added thickness mostly repeats.", "note": "This is one small glass. Its step scatters from glass to glass by 0.6 to 1.2 V, depending on the layer, so only the mean of many is a prediction. A state's shares are as the DFT code divides it among the atoms, and another division would give other shares.", "zero_of_the_shifts": "The blank only adds HfO₂ to HfO₂, which should shift nothing, yet its vacuum step lies 0.26 ± 0.05 V from that of the stack with no layer, for an unknown cause. So the zero of these shifts is unsure by about that much, and those from the blank were mostly more negative than the measured ones. This layer's mean shift is negative from the blank and positive from the stack with no layer, so the calculation doesn't show which way it moves a threshold.", "threshold_shift_of_all_cells_V": {"mean": -0.098, "standard_error": 0.077, "cells": 116, "mean_from_the_stack_with_no_layer": 0.179}, "r2SCAN": {"vacuum_step_hafnia_less_silica_eV": -1.886, "slab_gap_eV": 2.649, "highest_filled_state_shares": {"O": 0.95, "Si": 0.0, "Hf": 0.05, "Mg": 0.0, "Sn": 0.0}, "lowest_empty_state_shares": {"O": 0.59, "Si": 0.01, "Hf": 0.04, "Mg": 0.01, "Sn": 0.35}, "threshold_shift_V": 0.028, "largest_force_left_eV_per_angstrom": 0.091, "dopants": {"Mg": {"effective_coordination_number": 4.78, "oxygen_bond_angstrom": 2.056, "share_of_its_oxygens_on_Si": 0.56, "share_of_its_oxygens_on_Hf": 0.22}, "Sn": {"effective_coordination_number": 5.1, "oxygen_bond_angstrom": 2.042, "share_of_its_oxygens_on_Si": 0.2, "share_of_its_oxygens_on_Hf": 0.68}}, "Si_O_Si_bridges": 43, "oxygens_on_one_Si": 10, "O_O_bonds": 0}, "structure_from_the_learned_potentials": {"cell_angstrom": [10.5, 10.5, 29.0], "elements": "O O Si O Si O O O O O Si Si O O O O O O O Si O O Si O O O O O Si O O O O Si O Si O Si O O Si O O O Si O O O Si O Si Si Si Si Si O O O O O O O O O Si Si Si Si O Si O Si Hf O O O Hf Hf O O O O O O Hf Hf O O O O O O O O O O O O O O O Hf Hf O O Hf Hf O O Hf Hf O O O Hf O O Hf Hf Hf O Hf O O O O O Hf O O Hf Hf O Hf O O O O Hf Hf O O Hf Hf O O Mg O O O O O O Sn O O Sn Sn Sn O Sn O Sn O O Mg", "tags": "0001001101111000001110110011010100000101011001001011111111001111100000001122122121212221211112212222221121111222212211221121211222112111121211121111111111111111111111", "positions_angstrom": [[3.497, 2.172, 6.292], [4.709, 10.22, 8.619], [0.591, 2.062, 8.654], [7.468, 2.555, 9.438], [2.102, 1.363, 6.303], [1.678, 7.81, 5.195], [0.805, 2.131, 10.255], [2.907, 3.512, 11.165], [9.574, 1.588, 8.311], [8.835, 0.455, 10.486], [6.849, 4.004, 9.773], [9.25, 5.268, 11.44], [5.509, 3.806, 10.63], [1.025, 2.388, 5.637], [9.637, 4.157, 6.386], [4.038, 8.484, 5.847], [7.383, 0.137, 8.262], [5.687, 0.768, 6.452], [4.482, 8.22, 11.007], [4.201, 4.468, 11.277], [10.165, 5.924, 10.26], [10.448, 8.305, 8.928], [4.462, 1.026, 9.56], [7.881, 4.782, 10.73], [1.365, 6.654, 7.575], [8.922, 6.267, 8.006], [8.234, 7.699, 10.282], [2.281, 7.777, 9.847], [2.509, 8.99, 5.953], [8.553, 9.241, 12.424], [2.26, 10.498, 5.427], [2.98, 1.069, 10.163], [4.19, 7.248, 8.223], [8.236, 1.189, 9.13], [9.948, 6.637, 5.66], [6.011, 10.142, 7.594], [7.526, 5.428, 5.966], [3.827, 7.298, 9.858], [5.747, 3.474, 6.367], [2.763, 2.037, 18.24], [4.978, 2.168, 6.907], [8.964, 6.498, 12.47], [9.866, 4.0, 12.224], [4.911, 2.234, 8.55], [9.001, 5.64, 6.514], [4.529, 4.634, 12.853], [5.216, 6.1, 6.327], [1.629, 1.094, 7.851], [10.162, 2.702, 13.115], [0.963, 3.523, 8.014], [4.237, 5.281, 14.338], [9.428, 7.071, 9.33], [5.057, 0.969, 12.411], [2.173, 2.074, 11.218], [8.054, 7.757, 11.938], [3.901, 5.789, 10.428], [5.541, 5.121, 15.299], [1.169, 2.141, 12.676], [6.573, 4.87, 8.42], [2.074, 9.091, 7.505], [2.385, 1.573, 15.228], [5.45, 1.064, 10.845], [9.052, 1.415, 12.89], [3.396, 1.272, 12.605], [9.404, 0.037, 11.946], [6.244, 4.941, 6.813], [4.938, 7.596, 6.855], [1.471, 7.997, 8.501], [6.199, 8.6, 7.127], [1.042, 6.544, 5.976], [1.518, 5.007, 5.692], [0.704, 3.779, 6.412], [9.96, 1.015, 19.264], [6.189, 10.198, 17.985], [6.374, 6.538, 21.99], [9.874, 4.015, 21.8], [6.11, 3.876, 19.752], [8.123, 5.423, 22.282], [8.119, 9.302, 23.736], [7.875, 7.859, 19.725], [6.373, 4.014, 21.798], [7.961, 4.991, 20.038], [2.873, 6.538, 21.992], [3.312, 9.954, 17.705], [4.623, 5.424, 22.282], [1.122, 0.175, 22.268], [8.126, 6.863, 23.802], [8.34, 0.244, 20.162], [9.872, 1.295, 21.982], [7.597, 2.514, 15.61], [9.787, 6.321, 18.833], [9.878, 1.064, 17.132], [4.599, 5.221, 20.183], [4.62, 9.303, 23.74], [4.623, 6.862, 23.805], [1.277, 5.105, 20.213], [6.37, 9.266, 21.787], [4.621, 4.049, 23.751], [9.873, 6.541, 21.98], [4.621, 1.607, 23.797], [9.873, 9.269, 21.785], [6.374, 8.013, 23.373], [2.726, 9.285, 19.628], [4.608, 10.466, 20.07], [2.873, 9.264, 21.786], [7.86, 6.353, 18.145], [10.006, 4.321, 19.635], [0.759, 2.644, 19.872], [4.59, 2.493, 16.373], [1.122, 5.423, 22.281], [9.873, 8.011, 23.367], [1.124, 4.049, 23.753], [1.122, 1.607, 23.799], [6.333, 2.528, 18.259], [2.873, 8.012, 23.373], [2.872, 1.29, 21.981], [6.076, 7.564, 17.877], [4.664, 1.289, 18.354], [9.873, 2.757, 23.38], [6.372, 2.756, 23.379], [3.035, 9.35, 14.009], [9.408, 3.013, 16.567], [8.121, 4.049, 23.755], [9.052, 2.809, 18.707], [2.871, 4.014, 21.797], [10.066, 9.43, 18.405], [0.929, 9.515, 15.457], [4.621, 0.174, 22.266], [1.118, 6.862, 23.802], [6.372, 1.29, 21.984], [4.836, 8.266, 12.976], [4.3, 6.34, 18.362], [8.122, 1.607, 23.801], [2.615, 3.535, 19.748], [5.634, 10.086, 12.956], [7.998, 10.143, 15.398], [6.002, 5.122, 18.082], [1.121, 9.302, 23.739], [10.002, 8.104, 19.856], [8.122, 0.177, 22.267], [4.507, 2.6, 19.976], [3.143, 7.233, 17.032], [6.147, 8.961, 19.63], [2.872, 2.756, 23.376], [0.451, 10.19, 12.346], [10.169, 2.928, 14.679], [3.981, 2.45, 14.349], [1.158, 0.042, 20.159], [5.708, 2.017, 13.458], [6.611, 7.512, 12.596], [8.213, 4.719, 16.934], [0.661, 3.806, 17.158], [8.416, 7.948, 16.773], [3.152, 8.875, 15.982], [1.447, 7.835, 19.773], [3.865, 6.81, 14.057], [9.702, 9.661, 16.443], [6.294, 3.704, 16.497], [6.682, 8.98, 16.438], [3.082, 4.239, 14.893], [1.667, 0.298, 13.856], [3.191, 4.604, 18.052], [2.489, 3.232, 16.595], [4.378, 7.915, 19.706], [5.125, 8.833, 15.314], [7.364, 1.188, 14.229]]}, "structure_after_r2SCAN": {"cell_angstrom": [10.5, 10.5, 29.0], "elements": "O O Si O Si O O O O O Si Si O O O O O O O Si O O Si O O O O O Si O O O O Si O Si O Si O O Si O O O Si O O O Si O Si Si Si Si Si O O O O O O O O O Si Si Si Si O Si O Si Hf O O O Hf Hf O O O O O O Hf Hf O O O O O O O O O O O O O O O Hf Hf O O Hf Hf O O Hf Hf O O O Hf O O Hf Hf Hf O Hf O O O O O Hf O O Hf Hf O Hf O O O O Hf Hf O O Hf Hf O O Mg O O O O O O Sn O O Sn Sn Sn O Sn O Sn O O Mg", "tags": "0001001101111000001110110011010100000101011001001011111111001111100000001122122121212221211112212222221121111222212211221121211222112111121211121111111111111111111111", "positions_angstrom": [[3.497, 2.172, 6.292], [4.709, 10.22, 8.619], [0.591, 2.062, 8.654], [7.487, 2.562, 9.455], [2.102, 1.363, 6.303], [1.678, 7.81, 5.195], [0.807, 2.125, 10.241], [2.911, 3.552, 10.981], [9.574, 1.588, 8.311], [8.833, 0.436, 10.467], [6.866, 4.013, 9.767], [9.274, 5.284, 11.396], [5.522, 3.827, 10.617], [1.025, 2.388, 5.637], [9.637, 4.157, 6.386], [4.038, 8.484, 5.847], [7.383, 0.137, 8.262], [5.687, 0.768, 6.452], [4.56, 8.341, 10.9], [4.197, 4.494, 11.202], [10.192, 5.934, 10.225], [10.448, 8.305, 8.928], [4.468, 1.021, 9.534], [7.885, 4.816, 10.72], [1.365, 6.654, 7.575], [8.922, 6.267, 8.006], [8.254, 7.703, 10.267], [2.292, 7.8, 9.848], [2.509, 8.99, 5.953], [8.726, 9.23, 12.404], [2.26, 10.498, 5.427], [2.988, 1.05, 10.131], [4.19, 7.248, 8.223], [8.236, 1.189, 9.13], [9.948, 6.637, 5.66], [6.011, 10.142, 7.594], [7.526, 5.428, 5.966], [3.848, 7.362, 9.837], [5.747, 3.474, 6.367], [2.877, 2.051, 17.949], [4.978, 2.168, 6.907], [9.015, 6.496, 12.452], [9.915, 4.004, 12.122], [4.911, 2.234, 8.55], [9.001, 5.64, 6.514], [4.427, 4.558, 12.808], [5.216, 6.1, 6.327], [1.629, 1.094, 7.851], [10.254, 2.734, 13.015], [0.963, 3.523, 8.014], [4.167, 5.394, 14.205], [9.437, 7.076, 9.31], [5.132, 1.046, 12.337], [2.211, 2.105, 11.132], [8.144, 7.779, 11.917], [3.961, 5.886, 10.475], [5.501, 5.264, 15.126], [1.266, 2.201, 12.592], [6.573, 4.87, 8.42], [2.074, 9.091, 7.505], [2.44, 1.709, 15.051], [5.497, 1.056, 10.774], [9.186, 1.425, 12.826], [3.478, 1.351, 12.516], [9.52, 0.043, 11.874], [6.244, 4.941, 6.813], [4.938, 7.596, 6.855], [1.471, 7.997, 8.501], [6.199, 8.6, 7.127], [1.042, 6.544, 5.976], [1.518, 5.007, 5.692], [0.704, 3.779, 6.412], [10.1, 1.046, 18.987], [6.308, 10.244, 17.639], [6.549, 6.599, 21.646], [10.049, 4.076, 21.457], [6.302, 3.907, 19.413], [8.299, 5.484, 21.939], [8.295, 9.363, 23.392], [8.036, 7.918, 19.412], [6.549, 4.074, 21.455], [8.136, 5.067, 19.674], [3.048, 6.598, 21.648], [3.452, 9.992, 17.384], [4.798, 5.484, 21.938], [1.297, 0.236, 21.924], [8.302, 6.924, 23.459], [8.46, 0.266, 19.833], [10.048, 1.355, 21.638], [7.697, 2.618, 15.306], [9.958, 6.402, 18.473], [9.984, 1.1, 16.855], [4.804, 5.276, 19.859], [4.796, 9.364, 23.396], [4.799, 6.923, 23.462], [1.456, 5.146, 19.874], [6.546, 9.327, 21.443], [4.797, 4.11, 23.408], [10.049, 6.601, 21.637], [4.796, 1.668, 23.453], [10.049, 9.33, 21.441], [6.549, 8.073, 23.029], [2.888, 9.325, 19.308], [4.774, 10.527, 19.737], [3.048, 9.324, 21.442], [8.013, 6.405, 17.852], [10.219, 4.374, 19.21], [0.912, 2.672, 19.571], [4.686, 2.592, 16.083], [1.297, 5.484, 21.937], [10.049, 8.072, 23.024], [1.299, 4.11, 23.409], [1.298, 1.667, 23.455], [6.489, 2.571, 17.899], [3.048, 8.073, 23.03], [3.048, 1.351, 21.637], [6.23, 7.599, 17.572], [4.81, 1.356, 18.012], [10.048, 2.817, 23.037], [6.548, 2.816, 23.035], [3.169, 9.471, 13.828], [9.438, 3.041, 16.366], [8.297, 4.11, 23.411], [9.128, 2.809, 18.488], [3.047, 4.074, 21.454], [10.211, 9.47, 18.113], [1.024, 9.567, 15.224], [4.797, 0.235, 21.923], [1.294, 6.923, 23.459], [6.548, 1.351, 21.641], [4.928, 8.367, 12.859], [4.45, 6.369, 18.078], [8.298, 1.668, 23.457], [2.766, 3.542, 19.467], [5.766, 10.199, 12.934], [8.088, 10.223, 15.165], [6.136, 5.157, 17.765], [1.297, 9.362, 23.395], [10.175, 8.126, 19.55], [8.298, 0.238, 21.924], [4.683, 2.654, 19.629], [3.217, 7.227, 16.771], [6.317, 9.031, 19.309], [3.048, 2.817, 23.033], [0.59, 10.257, 12.193], [10.339, 3.012, 14.566], [4.01, 2.651, 14.114], [1.329, 0.086, 19.825], [5.784, 2.155, 13.295], [6.695, 7.583, 12.572], [8.333, 4.784, 16.644], [0.659, 3.914, 17.097], [8.557, 7.993, 16.443], [3.247, 8.852, 15.735], [1.619, 7.873, 19.476], [3.83, 6.899, 13.8], [9.789, 9.696, 16.176], [6.364, 3.786, 16.173], [6.806, 8.998, 16.135], [2.995, 4.412, 14.797], [1.773, 0.378, 13.724], [3.31, 4.636, 17.793], [2.476, 3.307, 16.401], [4.544, 7.974, 19.378], [5.221, 8.73, 15.092], [7.398, 1.221, 14.008]]}, "run_times": ["melt and quench of 2 cells with the learned potential PET-MAD, 64 runs (166 atoms): 2,126 to 6,181 s each on 4 vCPUs (AMD EPYC, Intel Xeon).", "r²SCAN relaxation, 127 runs (166 atoms): 137 to 1,280 s each on 16 vCPUs (AMD EPYC, Intel Xeon).", "HSE06 single point, 4 runs (166 atoms): 487 to 764 s each on 16 vCPUs (AMD EPYC, Intel Xeon)."]}